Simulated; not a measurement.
{"formula": "Ba2CdS3", "space_group": "Pnma", "property": "band gap under pressure", "method": {"name": "r²SCAN+rVV10, from cells of slightly less and more volume with the shape and atoms relaxed, at 0 K", "program": "dft", "known_error": "In our tests of r²SCAN on nine mostly stiff crystals without moments, the gap's dE/d ln V was on average 1.0 eV from the measured one and its dE/dP 7 meV per GPa, though a soft crystal's error per GPa can be many times that."}, "notes": ["The remaining notes are on the crystal's structure and ground state.", "The gap in r²SCAN+rVV10 is typically 20 to 30% too narrow, by our tests."], "structure": {"cell": {"a": 8.924, "b": 4.345, "c": 17.258}, "sites": [["Ba", "4c", 0.0785, 0.25, 0.2145], ["Ba", "4c", 0.2361, 0.25, 0.9578], ["Cd", "4c", 0.1215, 0.25, 0.6311], ["S", "4c", 0.0149, 0.25, 0.4038], ["S", "4c", 0.1847, 0.25, 0.775], ["S", "4c", 0.3803, 0.25, 0.5722]], "relaxed_in": "r²SCAN+rVV10", "starting_structure": "a measured one from the Crystallography Open Database"}, "values": {"gap_slope_with_pressure_meV_per_GPa": -28.0, "gap_slope_with_log_volume_eV": 1.32, "least_direct_gap_slope_with_log_volume_eV": 1.32, "hydrostatic_bulk_modulus_GPa": 47.2}, "ground_state": {"method": "r²SCAN+rVV10", "program": "dft", "energy_above_hull_meV_per_atom": 0, "band_gap_eV": 2.56, "magnetic_order": "none"}, "notes_on_the_results": {"notes": ["With 2% less and more volume (steps of 0.02 in ln V), and the shape and atoms relaxed, the pressure changes by +0.99 and −0.90 GPa, which is a bulk modulus of 47.2 GPa. Each 1% of volume changes a by 0.35%, b by 0.28% and c by 0.37%.", "The r²SCAN+rVV10 gap changes by −28 meV when squeezed and by +25 meV when stretched, so dE/d ln V is 1.32 eV and dE/dP is −28.0 meV per GPa.", "The gap stays direct, so the least direct gap has nearly the same slope."]}, "run_times": {"this_property": ["r²SCAN+rVV10 relaxation in a fixed cell, 6 runs (24 atoms, 72 k-points): from 9 s (1 step) to 58 s (4 steps) on 16 vCPUs, summing to 4.4 min.", "r²SCAN+rVV10 single point with band energies, 3 runs (24 atoms, 16 k-points, bands at 44 k-points): 32 to 36 s each on 16 vCPUs (Intel Xeon), summing to 1.7 min.", "Together these used 98 vCPU-minutes."]}}